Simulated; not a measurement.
{"formula": "LiMnGeO4", "space_group": "Imma", "property": "magnetic ground state among collinear orders", "method": {"name": "r²SCAN+U (U = 1.7 eV on Mn)", "program": "dft", "known_error": "On oxides and halides with a U in our tests, it told rightly whether a magnet has a net moment or is an antiferromagnet in 158 of 184, missed measured ordered moments by 0.3 μB on average, and gave an order to 10 of 11 that really have none. Its competing phases and elements may have used any of our builds. Put on one zero, their energies agreed within 0.13 meV per atom in nine of ten, but about one magnetic run in fifty ended in another state."}, "notes": ["The moments are spins alone, and a site's is that within a sphere whose radius is about 0.4 of its atom's shortest bond.", "A label such as O1 counts that element's sites, in the structure's order.", "In our tests on oxides, the gap in r²SCAN with a U missed measured ones by 0.5 eV on average, and was about as often too wide as too narrow."], "caution": "Some of these results are doubtful; see the notes after them.", "structure": {"cell": {"a": 5.649, "b": 5.732, "c": 8.77}, "sites": [["Li", "4e", 0, 0.25, 0.6145], ["Mn", "4a", 0, 0, 0], ["Ge", "4c", 0.25, 0.25, 0.25], ["O", "8h", 0, 0.0295, 0.2519], ["O", "8i", 0.2277, 0.25, 0.0283]], "relaxed_in": "r²SCAN+U (U = 1.7 eV on Mn)", "starting_structure": "a guess, made by putting other elements into another crystal's structure, and relaxing or resizing it with learned potentials"}, "values": {"magnetic_order": "antiferromagnetic", "kind_of_order_is_decided_in_this_method": true, "net_moment_μB_per_formula_unit": 0.0, "site_moments_μB": {"Mn": [3.36, -3.36], "O1": [0.04, -0.04]}, "list_of_orders": [{"order": "the ground state's order (spins opposed in all of the Mn–Mn pairs at 2.87 Å, all at 5.22 Å and none at 5.65 Å)", "energy_meV_per_magnetic_atom": -36}, {"order": "spins opposed in all of the Mn–Mn pairs at 2.87 Å, half at 5.22 Å and all at 5.65 Å", "energy_meV_per_magnetic_atom": -33}, {"order": "spins opposed in all of the Mn–Mn pairs at 2.87 Å, none at 5.22 Å and none at 5.65 Å", "energy_meV_per_magnetic_atom": -29}, {"order": "spins opposed in half of the Mn–Mn pairs at 2.87 Å, half at 5.22 Å and all at 5.65 Å", "energy_meV_per_magnetic_atom": -15.7}, {"order": "parallel spins", "energy_meV_per_magnetic_atom": 0}]}, "ground_state": {"method": "r²SCAN+U", "program": "dft", "energy_above_hull_meV_per_atom": 0}, "notes_on_the_results": {"notes": ["By their coarse meshes of k-points, the list's energies can be several meV off.", "Spins are opposed in all of the Mn–Mn pairs at 2.87 Å. The spins form alternating (011) layers, 2.4 Å apart.", "This is the lowest state found from eight collinear starts. The list's distances and energies, per Mn, are from rougher runs with fewer k-points, on the structure relaxed from parallel spins. With the two compared states relaxed and with the full k-points, this state lies 36 meV per Mn below parallel spins. The list leaves out further states, from −15.5 up.", "The electrons with a U may settle in several states, and this is the lowest that a search found in this cell."]}}